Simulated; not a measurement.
{"formula": "Re3B", "space_group": "Cmcm", "property": "Bader charges", "method": {"name": "r²SCAN, with Bader's analysis of the density", "program": "our DFT code", "known_error": "In our tests on over 100 crystals, our DFT code's and VASP's mean charges of an element differed by 0.01 e in the median, and by about 0.3 e at most, in perchlorates, where our DFT code's match a calculation with all the electrons."}, "notes": ["A Bader charge is not an oxidation state: in a salt it's usually smaller, and in an alloy it also counts how the atoms share the space.", "Our own script averages the atoms' charges, and gives any maximum of the density on a bond between two like atoms of a non-metal or metalloid to those atoms.", "Electrons between the atoms, as in an electride, count as an atom's unless the density has a maximum there.", "The values leave out spin–orbit coupling."], "values": {"mean_charges_e": {"Re": 0.2, "B": -0.59}, "mean_basin_volumes_Å3": {"Re": 14.0, "B": 7.4}}, "structure": {"cell": {"a": 2.897, "b": 9.341, "c": 7.279}, "sites": [["Re", "4c", 0, 0.0754, 0.25], ["Re", "8f", 0, 0.3665, 0.0646], ["B", "4c", 0, 0.7542, 0.25]], "relaxed_in": "r²SCAN", "starting_structure": "a measured one from the Crystallography Open Database"}, "ground_state": {"method": "r²SCAN", "program": "our DFT code", "energy_above_hull_meV_per_atom": 0, "magnetic_order": "none"}, "run_times": {"this_property": ["Our DFT code, r²SCAN single point with Bader charges (8 atoms, 864 k-points): 42 s on 4 vCPUs (AMD EPYC)."]}}